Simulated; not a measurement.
{"formula": "C40H28CuN2O6", "space_group": "P-1", "property": "relaxed structure and formation energy", "method": {"name": "r²SCAN+rVV10", "program": "dft", "known_error": "On molecular and organic crystals with hydrogen in our tests, none with a Hubbard U, it put 14 formation energies 0.1 eV per atom below their measured enthalpies, and made volumes 5% too small, on average. Its competing phases and elements may have used any of our builds. Put on one zero, their energies agreed within 0.13 meV per atom in nine of ten, but about one magnetic run in fifty ended in another state."}, "notes": ["The hull is built from a list of measured and predicted phases of these elements, in the same method. Most of those were relaxed by a learned potential and then loosely by DFT, which in a few left the potential's cell as it was.", "In our tests the cohesive energies of 22 transition metals missed by 0.4 eV per atom on average, and a compound carries its elements' errors in proportion.", "The formation energy leaves out zero-point energy, which matters with so much hydrogen.", "The cohesive energy is relative to free atoms, and not to free molecules.", "An organic compound can lie far above the hull and still keep, since its bonds change only over high barriers.", "The groups are judged by their atoms' distances, and leave out bonds to metals.", "A label such as H1 counts that element's sites, in the structure's order.", "The formation energy is relative to N₂ molecules, H₂ molecules, fcc Cu, graphite and O₂ molecules.", "Our list of phases has no other structure of this formula, so none was compared.", "r²SCAN binds monovalent Cu in oxides too weakly against divalent Cu and the metal, by about 0.1 eV for each Cu atom in our test against measurement. So it makes Cu₂O unstable against CuO and Cu, though the real one is stable.", "Without a U, the gap in r²SCAN+rVV10 of a compound with moments on an open d shell can be several times too narrow.", "r²SCAN+rVV10 can choose the wrong magnetic order, or give one to a crystal that really has none."], "caution": "Some of these results are doubtful; see the notes after them.", "structure": {"cell": {"a": 8.41, "b": 9.734, "c": 10.577, "alpha": 112.28, "beta": 96.55, "gamma": 108.73}, "sites": [["N", "2i", 0.2584, 0.0673, 0.9108], ["H", "2i", 0.02, 0.574, 0.9041], ["H", "2i", 0.0634, 0.1175, 0.7136], ["H", "2i", 0.0796, 0.9211, 0.5251], ["H", "2i", 0.1079, 0.3616, 0.9254], ["H", "2i", 0.1766, 0.7171, 0.5461], ["H", "2i", 0.2172, 0.8301, 0.7907], ["H", "2i", 0.2595, 0.8247, 0.1009], ["H", "2i", 0.3251, 0.3085, 0.0347], ["H", "2i", 0.3337, 0.0363, 0.3921], ["H", "2i", 0.361, 0.6086, 0.9658], ["H", "2i", 0.4135, 0.59, 0.7262], ["H", "2i", 0.4586, 0.5689, 0.1902], ["H", "2i", 0.5011, 0.1558, 0.6445], ["H", "2i", 0.4768, 0.1091, 0.2265], ["Cu", "1a", 0, 0, 0], ["C", "2i", 0.023, 0.2081, 0.702], ["C", "2i", 0.0023, 0.5349, 0.189], ["C", "2i", 0.0489, 0.347, 0.8219], ["C", "2i", 0.0572, 0.813, 0.4305], ["C", "2i", 0.0852, 0.556, 0.3223], ["C", "2i", 0.1123, 0.698, 0.4428], ["C", "2i", 0.1182, 0.286, 0.2335], ["C", "2i", 0.1448, 0.4377, 0.338], ["C", "2i", 0.1842, 0.1843, 0.2737], ["C", "2i", 0.282, 0.2456, 0.4171], ["C", "2i", 0.3054, 0.4013, 0.5134], ["C", "2i", 0.3138, 0.9537, 0.8397], ["C", "2i", 0.3543, 0.1574, 0.4664], ["C", "2i", 0.3751, 0.2202, 0.977], ["C", "2i", 0.3989, 0.4695, 0.655], ["C", "2i", 0.3945, 0.8533, 0.0988], ["C", "2i", 0.4461, 0.2238, 0.6061], ["C", "2i", 0.4685, 0.3804, 0.7002], ["C", "2i", 0.4509, 0.7343, 0.0242], ["C", "2i", 0.4844, 0.9876, 0.8311], ["O", "2i", 0.0351, 0.2265, 0.1001], ["O", "2i", 0.1537, 0.044, 0.1794], ["O", "2i", 0.2383, 0.4913, 0.4737]], "relaxed_in": "r²SCAN+rVV10", "before_relaxation": {"source": "a measured one from the Crystallography Open Database", "space_group": "P-1", "cell": {"a": 8.539, "b": 10.029, "c": 11.098, "alpha": 114.7, "beta": 97.18, "gamma": 107}, "sites": [["N", "2i", 0.2583, 0.0735, 0.9218], ["H", "2i", 0.0054, 0.5617, 0.8817], ["H", "2i", 0.0434, 0.1376, 0.7001], ["H", "2i", 0.0778, 0.8951, 0.5114], ["H", "2i", 0.0804, 0.3655, 0.8986], ["H", "2i", 0.1625, 0.7062, 0.5305], ["H", "2i", 0.2402, 0.8589, 0.8066], ["H", "2i", 0.3004, 0.8251, 0.1096], ["H", "2i", 0.3257, 0.3018, 0.0249], ["H", "2i", 0.3371, 0.0543, 0.3962], ["H", "2i", 0.3954, 0.6238, 0.9869], ["H", "2i", 0.4127, 0.5679, 0.7089], ["H", "2i", 0.4738, 0.5782, 0.2216], ["H", "2i", 0.4889, 0.1654, 0.623], ["H", "2i", 0.4917, 0.0834, 0.214], ["Cu", "1a", 0, 0, 0], ["C", "2i", 0.0101, 0.2155, 0.694], ["C", "2i", 0.0139, 0.5311, 0.1983], ["C", "2i", 0.0333, 0.3519, 0.8121], ["C", "2i", 0.0621, 0.8034, 0.4317], ["C", "2i", 0.0889, 0.5495, 0.3252], ["C", "2i", 0.1125, 0.6898, 0.4434], ["C", "2i", 0.1173, 0.2812, 0.2364], ["C", "2i", 0.1448, 0.4309, 0.3382], ["C", "2i", 0.1818, 0.1795, 0.2724], ["C", "2i", 0.2793, 0.2421, 0.4131], ["C", "2i", 0.3023, 0.396, 0.5077], ["C", "2i", 0.3146, 0.9649, 0.8504], ["C", "2i", 0.3512, 0.157, 0.4585], ["C", "2i", 0.3649, 0.2228, 0.9778], ["C", "2i", 0.3965, 0.4648, 0.6459], ["C", "2i", 0.4114, 0.8491, 0.1024], ["C", "2i", 0.442, 0.2231, 0.5934], ["C", "2i", 0.4641, 0.3774, 0.6866], ["C", "2i", 0.4671, 0.7304, 0.0294], ["C", "2i", 0.4754, 0.9989, 0.8372], ["O", "2i", 0.0333, 0.2204, 0.1062], ["O", "2i", 0.1504, 0.0412, 0.1797], ["O", "2i", 0.2376, 0.4857, 0.4725]]}}, "values": {"formation_energy_eV_per_atom": -0.102, "energy_above_hull_meV_per_atom": 229, "cohesive_energy_eV_per_atom": 5.36, "band_gap_eV": 1.4, "gap_is_direct": true, "least_direct_gap_eV": 1.4, "density_g_per_cm3": 1.58, "volume_Å3_per_atom": 9.49, "magnetic_order": "ferromagnetic", "kind_of_order_is_decided_in_this_method": false, "net_moment_μB_per_formula_unit": 1.0, "covalent_groups_of_non_metals_per_formula_unit": {"C5H5N": 2, "C15H9O3": 2}, "dimensions_of_bonding": 0, "is_polar": false, "nearest_neighbours_Å": {"H–C": 1.08, "C–O": 1.27, "N–C": 1.34, "C–C": 1.38, "Cu–O": 1.95}, "neighbours": {"N": "2 C at 1.34 Å (118° apart) and 1 Cu at 2.46 Å", "H1, H2, H3, H4, H5, H6, H7, H8, H9, H10, H11, H12, H13 and H14": "1 C at 1.08 to 1.09 Å", "Cu": "4 O (2 at 1.95 and 2 at 1.98 Å) and 2 N at 2.46 Å [CuO₄N₂ octahedron, uneven bonds, angles 84 to 96°]", "C1, C2, C3, C4, C6, C13, C15, C16, C17, C18, C19 and C20": "1 H at 1.08 Å and 2 C at 1.38 to 1.41 Å (C–C–C 118 to 121°)", "C5 and C10": "3 C at 1.40 to 1.45 Å", "C7, C8, C9 and C11": "1 O at 1.27 to 1.36 Å and 2 C at 1.39 to 1.45 Å", "C12 and C14": "1 H at 1.09 Å, 1 N at 1.34 Å and 1 C at 1.39 Å (N–C–C 123°)", "O1 and O2": "1 C at 1.27 to 1.31 Å and 1 Cu at 1.95 to 1.98 Å (C–O–Cu 110°)", "O3": "2 C at 1.34 and 1.36 Å (122° apart)"}, "shortest_distances_of_other_pairs_Å": {"Cu–C": 2.69}, "lowest_mixture_of_other_formulas": [{"formula": "C", "share_of_atoms": 0.487}, {"formula": "NH3·H2O", "space_group": "Pbca", "share_of_atoms": 0.182, "formation_energy_eV_per_atom": -0.675}, {"formula": "CH4", "space_group": "I-43m", "share_of_atoms": 0.162, "formation_energy_eV_per_atom": -0.258, "structure_is_from": "the Materials Project"}, {"formula": "H2O", "space_group": "R-3", "share_of_atoms": 0.156, "formation_energy_eV_per_atom": -1.067, "structure_is_from": "the Materials Project"}, {"formula": "Cu", "share_of_atoms": 0.013}], "energy_above_that_mixture_meV_per_atom": 229}, "measured": ["Measured at 296 K: a = 8.539 Å, b = 10.029 Å, c = 11.098 Å, α = 114.70°, β = 97.18° and γ = 107.00° (Okabe et al., Acta Crystallographica E, 2003; COD 2202483). The relaxed volume is 7.7% smaller. In the measured cell, the relaxed fractional coordinates put every atom but H within 0.20 Å of its measured place, and every H within 0.38 Å. A measured place of H is often rough, above all where it was found with X-rays, which hardly see H and put it too near the atom that it is bonded to."], "notes_on_the_results": {"notes": ["DFT reaches this structure both by itself and after a learned potential has taken the relaxation's first steps. No distortion of lower symmetry was looked for, except any that an order of spins or orbitals brings, so the crystal may be unstable against one.", "Its volume ends 8% smaller than in the measured structure from which it began. The calculation leaves out thermal and zero-point expansion.", "The strongest bonds, judged by their lengths, form separate CuC₄₀O₆N₂H₂₈ groups, and the shortest contact between those is H–H at 2.20 Å. Between atoms other than H it is C–O at 3.14 Å.", "The magnetic order is undecided, since the lowest states are too close to rank with confidence. The spins lie 8.4 Å or more apart and hardly couple, so they would be paramagnetic at all but the lowest temperatures.", "The band gap is direct, at the zone-boundary point k = (0, 0, 0.5). Both edges of the gap belong to the minority spin. The conduction bands are as low at the zone-boundary point k = (0, 0.5, 0), to within 0.01 eV. Here k is in the reciprocal axes of the conventional cell."]}, "run_times": {"relaxation_and_ground_state": ["The learned potential PET-MAD, first guess at the structure, which DFT may not use (77 atoms): 27 s on 4 vCPUs (Intel Xeon).", "r²SCAN+rVV10 single point, 16 runs: from 9 s (77 atoms, 12 k-points, spin-polarised, light settings) to 36 s (77 atoms, 12 k-points, spin-polarised) on 16 vCPUs, summing to 5.7 min.", "r²SCAN+rVV10 relaxation, 6 runs (spin-polarised): from 35 s (77 atoms, 18 k-points, 2 steps) to 2.5 min (77 atoms, 12 k-points, 13 steps) on 16 vCPUs, summing to 9.4 min.", "r²SCAN+rVV10 single point with band energies, 2 runs (77 atoms, 60 k-points, spin-polarised): 65 s (bands at 71 k-points) and 2.2 min (bands at 15 k-points) on 16 vCPUs.", "Together these used 4.9 vCPU-hours."]}}